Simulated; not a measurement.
{"material": "amorphous Ca₂Sc₂O₅ on 4H-SiC", "family": "amorphous insulators on GaN and silicon carbide", "design": {"channel": "4H-SiC", "host": "Ca", "guest": "Sc", "share": 0.5, "nitrogen": 0}, "what": "band alignment of amorphous Ca₂Sc₂O₅ on 4H-SiC(0001)", "method": "The line-up is the mean of 10 stacks in r²SCAN, and the insulator's edges are the median of 6 vibrating cells in dielectric-dependent PBE0. All were quenched with the learned potential PET-MAD. The channel's edges are HSE06's, with spin–orbit coupling. The code is our DFT code, but for the channel's lattice and spin–orbit shift and the permittivity, which are VASP's. The interfaces are abrupt, with no interlayer. A stack has a gap if r²SCAN gives it over 0.3 eV at its one k-point. The others are averaged in, and the barriers are unsound if they are the majority. The optical permittivity is from r²SCAN in VASP.", "check_against_measurements": {"summary": "Barriers for holes were compared with 18 photoemission values from three groups, mostly of simple oxides on GaN. A change of insulator within one group's values was 0.63 eV off, against 1.03 eV for predicting no change, but among the metal oxides alone it was hardly better than predicting no change. Barriers for electrons failed the same check (1.6 eV off, no better than no change), and oxynitrides, the interface's own dipole and the other properties are unchecked.", "properties": {"barrier for holes": {"bar": "missed, with an error in a change of 0.63 eV, where 0.5 was allowed and predicting no change gives 1.03", "least_change_taken_as_resolved": "0.65 eV"}}, "failed": {"barrier for electrons": "an error in a change of 1.63 eV, against a bar of 0.50 and 1.60 for predicting no change"}}, "known_limit": "Against 12 measured cases on GaN and SiC, ten of this method's conduction edges were within about 0.8 eV, as often high as low. MgO's was about 3 eV too low, and that of an oxide of Al and Ti 1.5 eV too high. So a change in the barrier for electrons between insulators was no better than predicting none.", "caveats": ["By our own rule, a cell is partly crystallised if its cations' strongest Bragg peak is over half a perfect crystal's. Glassy ones have 0.15 to 0.4 of it, and some lie between.", "The hybrid's gaps of these glasses can miss those of real films by about 2 eV either way. Silica's is 9.9 eV against a measured 8.9 (Afanas'ev and Stesmans, 2000), and MgO's barriers on GaN are 2.3 eV for holes and 0.1 for electrons, against a measured 1.2 and 2.8 (Supardan and colleagues, 2019)."], "percent_of_stacks_with_a_gap": 100.0, "channel_gap_ev": 3.137, "values": {"electron_barrier_ev": 0.27, "hole_barrier_ev": 2.244, "insulator_gap_ev": 5.651}, "standard_errors_of_sampling": {"electron_barrier_ev": 0.164, "hole_barrier_ev": 0.168, "insulator_gap_ev": 0.046}, "partly_crystallised_but_counted_with_the_rest": {"stacks": "0 of 10", "cells_of_the_glass": "0 of 6"}, "definitions": "The barrier for holes is the channel's valence edge less the insulator's, and that for electrons is the insulator's conduction edge less the channel's. By our own rule, the glass's valence edge passes over one filled level for every 20 anions, which in oxides usually puts it 0.2 to 0.7 eV under the highest, and with nitrogen can put it further. Its conduction edge passes over up to as many empty levels that are spread over fewer than ten atoms.", "run_times": ["r²SCAN and HSE06 on the channel's crystal in our DFT code (8 atoms): 8 s on 16 vCPUs (Intel Xeon).", "melt, quench and vibrations of the glass with PET-MAD, 6 runs (108 atoms): 1,427 to 1,481 s each on 4 vCPUs (Intel Xeon).", "r²SCAN relaxation of the glass in our DFT code, 6 runs (108 atoms): 115 to 456 s each on 16 vCPUs (AMD EPYC).", "levels of the glass in our DFT code, once with HSE06 and twice with dielectric-dependent PBE0, 6 runs (108 atoms): 247 to 586 s each on 16 vCPUs (AMD EPYC, Intel Xeon).", "melt and quench of the insulator on the channel with PET-MAD, 10 runs (279 atoms): 762 to 2,380 s each on 16 vCPUs (AMD EPYC, Intel Xeon).", "r²SCAN relaxation of the stack in our DFT code, 10 runs (375 atoms): 216 to 611 s each on 16 vCPUs (AMD EPYC, Intel Xeon)."]}